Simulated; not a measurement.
{"formula": "Gd4Ni11In20", "space_group": "C2/m", "property": "magnetic ground state among collinear orders", "method": {"name": "r²SCAN", "program": "dft", "known_error": "On compounds whose moments are Gd's in our tests, it told rightly whether a magnet has a net moment or is an antiferromagnet in 74 of 88, and gave a net moment to 14 of the 68 antiferromagnets. Its competing phases and elements may have used any of our builds. Put on one zero, their energies agreed within 0.13 meV per atom in nine of ten, but about one magnetic run in fifty ended in another state."}, "notes": ["The moments are spins alone, and a site's is that within a sphere whose radius is about 0.4 of its atom's shortest bond.", "A label such as Gd1 counts that element's sites, in the structure's order.", "r²SCAN can choose the wrong magnetic order in a metal."], "caution": "Some of these results are doubtful; see the notes after them.", "structure": {"cell": {"a": 22.547, "b": 4.327, "c": 16.527, "beta": 124.67}, "sites": [["Gd", "4i", 0.2719, 0, 0.6755], ["Gd", "4i", 0.3819, 0, 0.1683], ["Ni", "2a", 0, 0, 0], ["Ni", "4i", 0.0056, 0, 0.6941], ["Ni", "4i", 0.1527, 0, 0.3793], ["Ni", "4i", 0.2483, 0, 0.8838], ["Ni", "4i", 0.3663, 0, 0.3985], ["Ni", "4i", 0.4776, 0, 0.9004], ["In", "4i", 0.0404, 0, 0.8784], ["In", "4i", 0.1022, 0, 0.4915], ["In", "4i", 0.1105, 0, 0.1898], ["In", "4i", 0.1275, 0, 0.6956], ["In", "4i", 0.2038, 0, 0.0026], ["In", "4i", 0.2545, 0, 0.2096], ["In", "4i", 0.2981, 0, 0.4973], ["In", "4i", 0.3857, 0, 0.9489], ["In", "4i", 0.4363, 0, 0.7101], ["In", "4i", 0.4909, 0, 0.4053]], "relaxed_in": "r²SCAN", "starting_structure": "a calculated one from the Open Quantum Materials Database"}, "values": {"magnetic_order": "antiferromagnetic", "kind_of_order_is_decided_in_this_method": false, "net_moment_μB_per_formula_unit": 0.0, "site_moments_μB": {"Gd1": [7.14, -7.14], "Gd2": [7.13, -7.13]}, "list_of_orders": [{"order": "the ground state's order (spins opposed in all of the Gd1–Gd1 pairs at 4.33 Å, half at 5.73 Å, half of the Gd2–Gd2 pairs at 5.78 Å, all of the Gd1–Gd2 pairs at 6.68 Å and all at 7.04 Å)", "energy_meV_per_magnetic_atom": -5.1}, {"order": "spins opposed in all of the Gd1–Gd1 pairs at 4.33 Å, half at 5.73 Å, half of the Gd2–Gd2 pairs at 5.78 Å, none of the Gd1–Gd2 pairs at 6.68 Å and all at 7.04 Å", "energy_meV_per_magnetic_atom": -3.5}, {"order": "spins opposed in all of the Gd1–Gd1 pairs at 4.33 Å, half at 5.73 Å, half of the Gd2–Gd2 pairs at 5.78 Å, all of the Gd1–Gd2 pairs at 6.68 Å and none at 7.04 Å", "energy_meV_per_magnetic_atom": -3.4}, {"order": "parallel spins", "energy_meV_per_magnetic_atom": 0}]}, "ground_state": {"method": "r²SCAN", "program": "dft", "energy_above_hull_meV_per_atom": 9}, "notes_on_the_results": {"notes": ["By their coarse meshes of k-points, the list's energies can be several meV off.", "The magnetic order is undecided, since the lowest states are too close to rank with confidence. One of them has a net moment of 14.4 μB per formula unit, and the values are for another. Spins are opposed in all of the Gd1–Gd1 pairs at 4.33 Å and in all of the Gd2–Gd2 pairs at 4.33 Å.", "This is the lowest state found from 22 collinear starts. The list's distances and energies, per Gd, are from rougher runs with fewer k-points, on the structure relaxed from parallel spins. With the full k-points, and relaxed only where that promised a gain, this state lies 7.3 meV per Gd below parallel spins. Relaxing this order promised next to no gain, so its structure is the one to which the parallel start relaxed. The list leaves out further states, from −2.4 up."]}}